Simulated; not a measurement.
{"material": "amorphous Nb₂Si₂O₉ on Ge", "family": "amorphous insulators on silicon, germanium and other cubic channels", "design": {"channel": "Ge", "host": "Nb", "guest": "Si", "share": 0.5, "nitrogen": 0}, "what": "one periodic stack of amorphous Nb₂Si₂O₉ and Ge(001), with two interfaces", "formula": "Nb20Ge88O106Si20", "method": "A stack is periodic, with two abrupt interfaces on Ge(001), and has no native oxide, interlayer, hydrogen or fixed charge. The insulator has just enough extra anions to take the electrons of the faces' cut bonds. The insulator was melted and quenched between the faces by the learned potential PET-MAD, with every mass set to 25 u, under restraints that keep the channel whole, its back bonds free of anions, the anions apart and the film unpolarised. Then r²SCAN relaxed it for up to about eight steps at one k-point, with the channel's inner planes held, and lined up the two sides by the potentials at their atoms. The insulator's edges are medians over 6 cells of the glass alone, which PET-MAD quenched and r²SCAN relaxed. They are from PBE0 with 1/ε∞ of exact exchange, in one snapshot of PET-MAD's zero-point and 300 K vibrations. The channel's edges are HSE06's at r²SCAN's lattice, with the valence edge raised as spin–orbit coupling raises r²SCAN's. The code is our DFT code, but for the channel's lattice and spin–orbit shift and the glass's ε∞, which are VASP's.", "check_against_measurements": {"summary": "This method failed its check, against internal photoemission from one group on 12 channels and photoemission from seven groups on silicon. Between channels, a change in the insulator's conduction edge over the channel's valence edge was 0.68 eV off (root mean square), where 0.5 was allowed and predicting no change gives 0.70. A change of insulator was 0.69 eV off for electrons, against 0.64, and 0.87 for holes, against 0.92. Without silica, both were about twice as far off as predicting no change. Against internal photoemission, the conduction edges of insulators other than silica lay 0.5 eV too low on silicon, on average, and 0.5 eV too high on germanium. Barriers for holes were 0.7 eV too high on average, and Al₂O₃'s and HfO₂'s on silicon 0.9 to 2.3 eV too high. Nine of the alloy channels weren't compared, SiGe among them. The channel's gap, which the barrier for electrons subtracts, is unchecked, as are the density, the permittivity and the bonds.", "properties": {}}, "caveats": ["The potential feels no long-range field, and it sets where the ions near the interface end up, and so the interface's dipole. Melting eight pairs again in r²SCAN moved their mean barriers by up to 0.7 eV, and the standard errors leave that out.", "A stack has a gap if r²SCAN gives it over 0.3 eV at its one k-point. The others are averaged in, and the mean is unsound if they are the majority.", "By our own rule, a cell is partly crystallised if its cations' strongest Bragg peak is over half a perfect crystal's. Glassy ones have 0.15 to 0.4 of it, and some lie between.", "The hybrid's gaps of these glasses can miss those of real films by about 2 eV either way. Silica's is 9.9 eV against a measured 8.9 (Afanas'ev and Stesmans, 2000)."], "this_stack": {"electron_barrier_ev": 1.255, "hole_barrier_ev": 4.825, "r2scan_gap_at_one_k_point_ev": 0.815}, "mean_of_all_stacks": {"electron_barrier_ev": 1.44, "hole_barrier_ev": 4.638, "percent_with_a_gap": 80.0}, "partly_crystallised": false, "strongest_bragg_peak_of_the_cations": 0.217, "mean_atom_of_the_channel_faces": {"bonds_to_insulator_anions": 2.125, "bonds_to_insulator_cations": 0.0, "bonds_along_the_face": 0.0, "share_with_under_four_bonds": 0.0}, "largest_force_left_ev_angstrom": 0.356, "quench_ps": 13.8, "structure_from_learned_potential": {"lattice_angstrom": [[11.361, 0.0, 0.0], [0.0, 11.361, 0.0], [0.0, 0.0, 34.893]], "sites_fractional": [["Ge", 0.9605, 0.9471, 0.4029], ["Ge", 0.2606, 0.2463, 0.4098], ["Ge", 0.0655, 0.5318, 0.4266], ["Ge", 0.2652, 0.7299, 0.4222], ["Ge", 0.5112, 0.0318, 0.4097], ["Ge", 0.7242, 0.2326, 0.4049], ["Ge", 0.5521, 0.5429, 0.399], ["Ge", 0.757, 0.7378, 0.3909], ["Ge", 0.119, 0.3779, 0.3739], ["Ge", 0.3805, 0.1333, 0.3638], ["Ge", 0.1373, 0.8626, 0.3691], ["Ge", 0.3792, 0.6338, 0.3674], ["Ge", 0.635, 0.38, 0.3624], ["Ge", 0.8719, 0.1164, 0.3678], ["Ge", 0.6177, 0.8813, 0.3665], ["Ge", 0.9011, 0.605, 0.3659], ["Ge", 0.9986, 0.2502, 0.3289], ["Ge", 0.2479, 0.001, 0.3269], ["Ge", 0.0059, 0.7503, 0.3258], ["Ge", 0.2484, 0.4994, 0.329], ["Ge", 0.5044, 0.2566, 0.3243], ["Ge", 0.7463, 0.0016, 0.3253], ["Ge", 0.4972, 0.7559, 0.3253], ["Ge", 0.7612, 0.5033, 0.3241], ["Ge", 0.125, 0.125, 0.2849], ["Ge", 0.375, 0.375, 0.2849], ["Ge", 0.125, 0.625, 0.2849], ["Ge", 0.375, 0.875, 0.2849], ["Ge", 0.625, 0.125, 0.2849], ["Ge", 0.875, 0.375, 0.2849], ["Ge", 0.625, 0.625, 0.2849], ["Ge", 0.875, 0.875, 0.2849], ["Ge", 0.0, 0.0, 0.2442], ["Ge", 0.25, 0.25, 0.2442], ["Ge", 0.0, 0.5, 0.2442], ["Ge", 0.25, 0.75, 0.2442], ["Ge", 0.5, 0.0, 0.2442], ["Ge", 0.75, 0.25, 0.2442], ["Ge", 0.5, 0.5, 0.2442], ["Ge", 0.75, 0.75, 0.2442], ["Ge", 0.125, 0.375, 0.2035], ["Ge", 0.375, 0.125, 0.2035], ["Ge", 0.125, 0.875, 0.2035], ["Ge", 0.375, 0.625, 0.2035], ["Ge", 0.625, 0.375, 0.2035], ["Ge", 0.875, 0.125, 0.2035], ["Ge", 0.625, 0.875, 0.2035], ["Ge", 0.875, 0.625, 0.2035], ["Ge", 0.0, 0.25, 0.1628], ["Ge", 0.25, 0.0, 0.1628], ["Ge", 0.0, 0.75, 0.1628], ["Ge", 0.25, 0.5, 0.1628], ["Ge", 0.5, 0.25, 0.1628], ["Ge", 0.75, 0.0, 0.1628], ["Ge", 0.5, 0.75, 0.1628], ["Ge", 0.75, 0.5, 0.1628], ["Ge", 0.125, 0.125, 0.1221], ["Ge", 0.375, 0.375, 0.1221], ["Ge", 0.125, 0.625, 0.1221], ["Ge", 0.375, 0.875, 0.1221], ["Ge", 0.625, 0.125, 0.1221], ["Ge", 0.875, 0.375, 0.1221], ["Ge", 0.625, 0.625, 0.1221], ["Ge", 0.875, 0.875, 0.1221], ["Ge", 0.9995, 0.9995, 0.0815], ["Ge", 0.2485, 0.2506, 0.0828], ["Ge", 0.0035, 0.4941, 0.0802], ["Ge", 0.2509, 0.7458, 0.0809], ["Ge", 0.5084, 0.994, 0.0812], ["Ge", 0.7573, 0.2428, 0.0789], ["Ge", 0.5059, 0.5, 0.0798], ["Ge", 0.7454, 0.7504, 0.0809], ["Ge", 0.1223, 0.3608, 0.0387], ["Ge", 0.3801, 0.1272, 0.0464], ["Ge", 0.1221, 0.8716, 0.0425], ["Ge", 0.3791, 0.6277, 0.0382], ["Ge", 0.6321, 0.3696, 0.0396], ["Ge", 0.8774, 0.1099, 0.0358], ["Ge", 0.6049, 0.8519, 0.0375], ["Ge", 0.8757, 0.6222, 0.0429], ["Ge", 0.0326, 0.2049, 0.9928], ["Ge", 0.2454, 0.0127, 0.0091], ["Ge", 0.9838, 0.7587, 0.0024], ["Ge", 0.2737, 0.4661, 0.0023], ["Ge", 0.4844, 0.2606, 0.0027], ["Ge", 0.7639, 0.9504, 0.0012], ["Ge", 0.4011, 0.7904, 0.9876], ["Ge", 0.7574, 0.4989, 0.0002], ["O", 0.1141, 0.6971, 0.6068], ["O", 0.3824, 0.3657, 0.9866], ["O", 0.3548, 0.9379, 0.9816], ["O", 0.8162, 0.7442, 0.8272], ["O", 0.1936, 0.6255, 0.9052], ["Si", 0.9532, 0.1335, 0.9107], ["O", 0.0006, 0.1174, 0.5671], ["O", 0.0564, 0.0842, 0.7982], ["O", 0.0994, 0.9539, 0.8576], ["O", 0.956, 0.5533, 0.5725], ["O", 0.45, 0.4432, 0.6244], ["Nb", 0.9566, 0.5986, 0.5217], ["O", 0.9136, 0.1511, 0.7216], ["Nb", 0.3954, 0.6606, 0.7736], ["O", 0.8497, 0.5467, 0.6484], ["O", 0.7643, 0.5657, 0.7799], ["Si", 0.8929, 0.5862, 0.7629], ["O", 0.2957, 0.206, 0.6336], ["O", 0.5611, 0.8704, 0.6072], ["Si", 0.0979, 0.087, 0.8425], ["O", 0.6644, 0.2539, 0.8239], ["O", 0.3334, 0.2927, 0.4544], ["O", 0.0245, 0.0931, 0.6395], ["Nb", 0.4556, 0.546, 0.6729], ["Nb", 0.1831, 0.098, 0.6577], ["O", 0.426, 0.6222, 0.7217], ["O", 0.1377, 0.9275, 0.5723], ["O", 0.9657, 0.7743, 0.6681], ["O", 0.0586, 0.4393, 0.9008], ["O", 0.9834, 0.233, 0.9435], ["O", 0.3382, 0.7825, 0.6002], ["O", 0.6683, 0.5852, 0.9703], ["O", 0.1159, 0.6797, 0.4214], ["Si", 0.5567, 0.2877, 0.7951], ["O", 0.3638, 0.807, 0.7765], ["Nb", 0.5744, 0.3237, 0.7124], ["O", 0.9634, 0.7966, 0.8912], ["Nb", 0.9456, 0.6605, 0.6205], ["O", 0.5029, 0.4673, 0.4413], ["O", 0.9275, 0.7215, 0.752], ["O", 0.2291, 0.1429, 0.8452], ["Nb", 0.4441, 0.6842, 0.512], ["Si", 0.1776, 0.567, 0.6931], ["O", 0.8506, 0.1297, 0.4981], ["O", 0.7723, 0.9086, 0.4838], ["O", 0.1552, 0.1112, 0.9817], ["O", 0.4386, 0.2997, 0.8205], ["O", 0.7676, 0.3113, 0.4476], ["Si", 0.6624, 0.9326, 0.5817], ["Nb", 0.1428, 0.4516, 0.7798], ["O", 0.0143, 0.1675, 0.87], ["O", 0.8556, 0.7577, 0.598], ["O", 0.5049, 0.6726, 0.6412], ["O", 0.565, 0.2222, 0.6695], ["Nb", 0.1972, 0.7751, 0.5702], ["Si", 0.0561, 0.8993, 0.8981], ["O", 0.5433, 0.6295, 0.7996], ["O", 0.6581, 0.6427, 0.4184], ["O", 0.5378, 0.2049, 0.9593], ["Si", 0.7145, 0.0224, 0.9128], ["O", 0.5924, 0.7474, 0.4926], ["O", 0.5993, 0.483, 0.695], ["O", 0.4567, 0.5375, 0.9207], ["O", 0.7406, 0.2981, 0.7138], ["O", 0.4035, 0.2085, 0.8946], ["Nb", 0.8049, 0.753, 0.8759], ["O", 0.8515, 0.4292, 0.9653], ["O", 0.7041, 0.0021, 0.9583], ["Si", 0.4786, 0.7529, 0.6039], ["O", 0.2722, 0.7129, 0.9715], ["O", 0.2768, 0.4064, 0.8883], ["Si", 0.8868, 0.994, 0.487], ["Nb", 0.5672, 0.6376, 0.9299], ["Nb", 0.9005, 0.4436, 0.9136], ["Nb", 0.7838, 0.2837, 0.5003], ["O", 0.3647, 0.661, 0.4591], ["O", 0.6069, 0.3135, 0.8958], ["O", 0.5872, 0.4168, 0.7745], ["Nb", 0.8801, 0.1091, 0.6087], ["O", 0.9717, 0.9436, 0.5207], ["O", 0.0498, 0.9518, 0.7282], ["O", 0.4192, 0.0211, 0.4546], ["O", 0.1784, 0.056, 0.5135], ["O", 0.0464, 0.6891, 0.9617], ["O", 0.0744, 0.2938, 0.7601], ["Nb", 0.2586, 0.013, 0.4666], ["O", 0.6345, 0.2604, 0.5246], ["O", 0.1685, 0.8492, 0.9211], ["O", 0.9387, 0.34, 0.676], ["O", 0.7837, 0.9783, 0.604], ["O", 0.8595, 0.4101, 0.5171], ["O", 0.9974, 0.5286, 0.7898], ["O", 0.8979, 0.5133, 0.7231], ["Nb", 0.4417, 0.2877, 0.6376], ["Si", 0.8494, 0.2397, 0.6919], ["Si", 0.6901, 0.3443, 0.8599], ["O", 0.6188, 0.1342, 0.426], ["O", 0.8241, 0.3496, 0.8761], ["O", 0.3955, 0.5176, 0.5154], ["Si", 0.7217, 0.7947, 0.5074], ["O", 0.4149, 0.3649, 0.6909], ["O", 0.2027, 0.3608, 0.8187], ["Si", 0.6343, 0.1914, 0.566], ["O", 0.8129, 0.1245, 0.9051], ["O", 0.9726, 0.0047, 0.4502], ["O", 0.2302, 0.8625, 0.4523], ["O", 0.7741, 0.2086, 0.5784], ["Si", 0.1705, 0.7193, 0.9397], ["O", 0.5319, 0.2397, 0.5934], ["O", 0.6997, 0.8403, 0.5499], ["O", 0.6486, 0.6821, 0.8859], ["O", 0.2195, 0.4897, 0.4427], ["O", 0.5015, 0.7783, 0.9499], ["O", 0.2584, 0.5716, 0.7898], ["O", 0.0072, 0.5311, 0.4741], ["O", 0.8724, 0.8506, 0.9828], ["O", 0.8103, 0.1677, 0.654], ["O", 0.1948, 0.1102, 0.4296], ["O", 0.8229, 0.691, 0.5084], ["O", 0.662, 0.4736, 0.842], ["Si", 0.0711, 0.0188, 0.5433], ["O", 0.5046, 0.6844, 0.5633], ["Si", 0.9306, 0.4812, 0.6799], ["O", 0.1936, 0.4693, 0.9591], ["Nb", 0.3592, 0.4571, 0.466], ["O", 0.5917, 0.0803, 0.8987], ["O", 0.2871, 0.5628, 0.6649], ["O", 0.7443, 0.9073, 0.8884], ["O", 0.1826, 0.4694, 0.7267], ["O", 0.2362, 0.9579, 0.6555], ["Nb", 0.0268, 0.7983, 0.7157], ["Nb", 0.0583, 0.1383, 0.747], ["O", 0.0017, 0.0061, 0.9237], ["Si", 0.5331, 0.2018, 0.9132], ["O", 0.8544, 0.837, 0.4153], ["Nb", 0.313, 0.2811, 0.8552], ["O", 0.5364, 0.218, 0.7555], ["O", 0.0889, 0.6969, 0.5306], ["O", 0.6115, 0.051, 0.5615], ["O", 0.321, 0.7793, 0.5258], ["Si", 0.1895, 0.4858, 0.9136], ["O", 0.8558, 0.5863, 0.8994], ["O", 0.182, 0.1429, 0.7105], ["Si", 0.6426, 0.5296, 0.7998], ["O", 0.1606, 0.6972, 0.7133], ["O", 0.0591, 0.5375, 0.668]]}, "structure_after_r2scan": {"lattice_angstrom": [[11.361, 0.0, 0.0], [0.0, 11.361, 0.0], [0.0, 0.0, 34.893]], "sites_fractional": [["Ge", 0.9567, 0.9487, 0.4015], ["Ge", 0.2663, 0.242, 0.4075], ["Ge", 0.0929, 0.5121, 0.433], ["Ge", 0.2301, 0.7493, 0.4046], ["Ge", 0.515, 0.0301, 0.4083], ["Ge", 0.7246, 0.2312, 0.4039], ["Ge", 0.5609, 0.5359, 0.4026], ["Ge", 0.7617, 0.7307, 0.3903], ["Ge", 0.1231, 0.3783, 0.3758], ["Ge", 0.3837, 0.1294, 0.3629], ["Ge", 0.1188, 0.8721, 0.3621], ["Ge", 0.3853, 0.6288, 0.3711], ["Ge", 0.6379, 0.3809, 0.3619], ["Ge", 0.8694, 0.1165, 0.3672], ["Ge", 0.6197, 0.8747, 0.3678], ["Ge", 0.9026, 0.5942, 0.3655], ["Ge", 0.9989, 0.2511, 0.3293], ["Ge", 0.2497, 0.0017, 0.3253], ["Ge", 0.9946, 0.7423, 0.3236], ["Ge", 0.2515, 0.5003, 0.33], ["Ge", 0.5054, 0.257, 0.3239], ["Ge", 0.7432, 0.9989, 0.3252], ["Ge", 0.496, 0.7534, 0.326], ["Ge", 0.7603, 0.5054, 0.3224], ["Ge", 0.125, 0.125, 0.2849], ["Ge", 0.375, 0.375, 0.2849], ["Ge", 0.125, 0.625, 0.2849], ["Ge", 0.375, 0.875, 0.2849], ["Ge", 0.625, 0.125, 0.2849], ["Ge", 0.875, 0.375, 0.2849], ["Ge", 0.625, 0.625, 0.2849], ["Ge", 0.875, 0.875, 0.2849], ["Ge", 0.0, 0.0, 0.2442], ["Ge", 0.25, 0.25, 0.2442], ["Ge", 0.0, 0.5, 0.2442], ["Ge", 0.25, 0.75, 0.2442], ["Ge", 0.5, 0.0, 0.2442], ["Ge", 0.75, 0.25, 0.2442], ["Ge", 0.5, 0.5, 0.2442], ["Ge", 0.75, 0.75, 0.2442], ["Ge", 0.125, 0.375, 0.2035], ["Ge", 0.375, 0.125, 0.2035], ["Ge", 0.125, 0.875, 0.2035], ["Ge", 0.375, 0.625, 0.2035], ["Ge", 0.625, 0.375, 0.2035], ["Ge", 0.875, 0.125, 0.2035], ["Ge", 0.625, 0.875, 0.2035], ["Ge", 0.875, 0.625, 0.2035], ["Ge", 0.0, 0.25, 0.1628], ["Ge", 0.25, 0.0, 0.1628], ["Ge", 0.0, 0.75, 0.1628], ["Ge", 0.25, 0.5, 0.1628], ["Ge", 0.5, 0.25, 0.1628], ["Ge", 0.75, 0.0, 0.1628], ["Ge", 0.5, 0.75, 0.1628], ["Ge", 0.75, 0.5, 0.1628], ["Ge", 0.125, 0.125, 0.1221], ["Ge", 0.375, 0.375, 0.1221], ["Ge", 0.125, 0.625, 0.1221], ["Ge", 0.375, 0.875, 0.1221], ["Ge", 0.625, 0.125, 0.1221], ["Ge", 0.875, 0.375, 0.1221], ["Ge", 0.625, 0.625, 0.1221], ["Ge", 0.875, 0.875, 0.1221], ["Ge", 0.9989, 0.0004, 0.0815], ["Ge", 0.2479, 0.2522, 0.0834], ["Ge", 0.001, 0.4955, 0.0806], ["Ge", 0.2509, 0.7452, 0.0817], ["Ge", 0.508, 0.9959, 0.0817], ["Ge", 0.7583, 0.2433, 0.0794], ["Ge", 0.505, 0.501, 0.0806], ["Ge", 0.7427, 0.7519, 0.0809], ["Ge", 0.122, 0.3634, 0.0392], ["Ge", 0.3804, 0.13, 0.047], ["Ge", 0.1234, 0.8721, 0.0432], ["Ge", 0.3774, 0.6267, 0.0391], ["Ge", 0.6327, 0.3716, 0.0408], ["Ge", 0.8785, 0.1131, 0.0349], ["Ge", 0.6051, 0.858, 0.0367], ["Ge", 0.8725, 0.6235, 0.043], ["Ge", 0.0392, 0.2069, 0.9945], ["Ge", 0.2483, 0.0129, 0.0104], ["Ge", 0.9828, 0.7607, 0.0043], ["Ge", 0.2742, 0.4671, 0.0041], ["Ge", 0.4846, 0.2656, 0.0045], ["Ge", 0.7655, 0.9541, 0.0013], ["Ge", 0.4103, 0.7927, 0.9915], ["Ge", 0.7524, 0.5023, 0.0007], ["O", 0.1152, 0.68, 0.6071], ["O", 0.3851, 0.3711, 0.9872], ["O", 0.3615, 0.94, 0.9843], ["O", 0.825, 0.7508, 0.8283], ["O", 0.2002, 0.6367, 0.9084], ["Si", 0.956, 0.1421, 0.9131], ["O", 0.0082, 0.0913, 0.5681], ["O", 0.067, 0.0805, 0.8002], ["O", 0.105, 0.9572, 0.8617], ["O", 0.9513, 0.5404, 0.5746], ["O", 0.4569, 0.4405, 0.6256], ["Nb", 0.9564, 0.577, 0.522], ["O", 0.9136, 0.1423, 0.7249], ["Nb", 0.3877, 0.6614, 0.7743], ["O", 0.8498, 0.5365, 0.6513], ["O", 0.7603, 0.5748, 0.7806], ["Si", 0.8912, 0.5858, 0.7639], ["O", 0.3039, 0.2027, 0.6347], ["O", 0.5664, 0.8597, 0.6075], ["Si", 0.1016, 0.0886, 0.8451], ["O", 0.6622, 0.2646, 0.826], ["O", 0.3438, 0.2907, 0.4488], ["O", 0.0345, 0.0986, 0.6408], ["Nb", 0.4569, 0.5411, 0.6747], ["Nb", 0.1901, 0.0985, 0.6598], ["O", 0.4223, 0.6168, 0.7233], ["O", 0.1476, 0.9032, 0.5697], ["O", 0.975, 0.7655, 0.6681], ["O", 0.0554, 0.4582, 0.9024], ["O", 0.9953, 0.2404, 0.9449], ["O", 0.3433, 0.7654, 0.6006], ["O", 0.66, 0.5808, 0.9694], ["O", 0.1113, 0.6625, 0.4205], ["Si", 0.5541, 0.2968, 0.7973], ["O", 0.3532, 0.8072, 0.776], ["Nb", 0.5736, 0.3192, 0.7138], ["O", 0.9652, 0.8013, 0.8946], ["Nb", 0.945, 0.6452, 0.6207], ["O", 0.5265, 0.4422, 0.442], ["O", 0.93, 0.7179, 0.7512], ["O", 0.2317, 0.1474, 0.8492], ["Nb", 0.4598, 0.6588, 0.5137], ["Si", 0.18, 0.5566, 0.6953], ["O", 0.8567, 0.1144, 0.4995], ["O", 0.7798, 0.8942, 0.4831], ["O", 0.1591, 0.1117, 0.9827], ["O", 0.4354, 0.3111, 0.8224], ["O", 0.778, 0.3001, 0.448], ["Si", 0.6696, 0.9236, 0.5832], ["Nb", 0.1389, 0.4498, 0.7818], ["O", 0.0129, 0.1692, 0.8709], ["O", 0.8509, 0.7446, 0.6013], ["O", 0.5075, 0.6684, 0.6443], ["O", 0.5683, 0.218, 0.6697], ["Nb", 0.2037, 0.7496, 0.5698], ["Si", 0.0567, 0.9047, 0.902], ["O", 0.5376, 0.6374, 0.8001], ["O", 0.6666, 0.6376, 0.4203], ["O", 0.5437, 0.212, 0.9611], ["Si", 0.7185, 0.0339, 0.9132], ["O", 0.6024, 0.7355, 0.4953], ["O", 0.6001, 0.4782, 0.6975], ["O", 0.4563, 0.548, 0.9152], ["O", 0.738, 0.285, 0.7145], ["O", 0.4065, 0.2214, 0.8971], ["Nb", 0.8064, 0.7678, 0.8766], ["O", 0.8492, 0.4324, 0.966], ["O", 0.7029, 0.995, 0.9572], ["Si", 0.4852, 0.7402, 0.6045], ["O", 0.275, 0.7203, 0.9759], ["O", 0.2715, 0.4156, 0.8889], ["Si", 0.8938, 0.9795, 0.4865], ["Nb", 0.5669, 0.6438, 0.9284], ["Nb", 0.8971, 0.4572, 0.915], ["Nb", 0.795, 0.2697, 0.4997], ["O", 0.4015, 0.6222, 0.4626], ["O", 0.6093, 0.3268, 0.898], ["O", 0.5849, 0.4238, 0.7759], ["Nb", 0.888, 0.0987, 0.6096], ["O", 0.9785, 0.9247, 0.5194], ["O", 0.0554, 0.9461, 0.7281], ["O", 0.4213, 0.0148, 0.4523], ["O", 0.1827, 0.04, 0.5119], ["O", 0.0496, 0.6897, 0.9645], ["O", 0.0702, 0.2902, 0.7616], ["Nb", 0.2608, 0.0029, 0.4635], ["O", 0.6472, 0.2478, 0.5248], ["O", 0.1666, 0.8582, 0.9269], ["O", 0.9381, 0.3305, 0.6791], ["O", 0.7899, 0.9688, 0.6064], ["O", 0.8757, 0.3914, 0.5192], ["O", 0.9938, 0.5284, 0.7916], ["O", 0.895, 0.5041, 0.7259], ["Nb", 0.4499, 0.2837, 0.637], ["Si", 0.85, 0.2271, 0.6938], ["Si", 0.6896, 0.3568, 0.8613], ["O", 0.6208, 0.1329, 0.4255], ["O", 0.8244, 0.3635, 0.8764], ["O", 0.4277, 0.4877, 0.5192], ["Si", 0.7301, 0.7844, 0.5088], ["O", 0.4179, 0.3583, 0.6915], ["O", 0.1958, 0.3596, 0.8204], ["Si", 0.6443, 0.1837, 0.5668], ["O", 0.8145, 0.141, 0.9105], ["O", 0.9785, 0.9968, 0.4498], ["O", 0.2354, 0.8537, 0.4466], ["O", 0.783, 0.1989, 0.5809], ["Si", 0.1743, 0.7265, 0.944], ["O", 0.5421, 0.2386, 0.5931], ["O", 0.7126, 0.8382, 0.5504], ["O", 0.6489, 0.7039, 0.8861], ["O", 0.2189, 0.4812, 0.4611], ["O", 0.5003, 0.7779, 0.9508], ["O", 0.2542, 0.5706, 0.7916], ["O", 0.9919, 0.521, 0.4716], ["O", 0.8729, 0.8517, 0.9837], ["O", 0.8171, 0.1523, 0.656], ["O", 0.1983, 0.1061, 0.4286], ["O", 0.8295, 0.6791, 0.5114], ["O", 0.6577, 0.4854, 0.8433], ["Si", 0.0797, 0.9973, 0.5421], ["O", 0.5195, 0.6658, 0.5666], ["Si", 0.9305, 0.4718, 0.6828], ["O", 0.1952, 0.4725, 0.9605], ["Nb", 0.3806, 0.4507, 0.4685], ["O", 0.596, 0.0933, 0.8991], ["O", 0.2882, 0.5509, 0.6662], ["O", 0.7557, 0.9285, 0.8851], ["O", 0.1879, 0.4592, 0.729], ["O", 0.2403, 0.9574, 0.6568], ["Nb", 0.0328, 0.7926, 0.7156], ["Nb", 0.0613, 0.1347, 0.7488], ["O", 0.9981, 0.0125, 0.9259], ["Si", 0.5379, 0.2132, 0.9152], ["O", 0.8588, 0.8336, 0.4138], ["Nb", 0.3128, 0.2878, 0.8583], ["O", 0.5342, 0.2223, 0.7585], ["O", 0.0925, 0.6671, 0.5314], ["O", 0.6181, 0.0438, 0.5641], ["O", 0.3261, 0.7424, 0.5266], ["Si", 0.1884, 0.497, 0.9155], ["O", 0.8467, 0.5998, 0.9031], ["O", 0.1867, 0.1409, 0.713], ["Si", 0.6385, 0.5388, 0.8006], ["O", 0.1647, 0.687, 0.7152], ["O", 0.0598, 0.526, 0.6712]]}, "definitions": "The barrier for holes is the channel's valence edge less the insulator's, and that for electrons is the insulator's conduction edge less the channel's. By our own rule, the glass's valence edge passes over one filled level for every 20 anions, which in oxides usually puts it 0.2 to 0.7 eV under the highest, and with nitrogen can put it further. Its conduction edge passes over up to as many empty levels that are spread over fewer than ten atoms.", "run_times": ["r²SCAN and HSE06 on the channel's crystal in our DFT code (8 atoms): 44 s on 16 vCPUs (Intel Xeon).", "melt, quench and vibrations of the glass with PET-MAD, 6 runs (104 atoms): 958 to 1,610 s each on 4 vCPUs (AMD EPYC, Intel Xeon).", "r²SCAN relaxation of the glass in our DFT code, 6 runs (104 atoms): 196 to 941 s each on 16 vCPUs (AMD EPYC, Intel Xeon).", "levels of the glass in our DFT code, once with HSE06 and twice with dielectric-dependent PBE0, 6 runs (104 atoms): 243 to 630 s each on 16 vCPUs (AMD EPYC, Intel Xeon).", "melt and quench of the insulator on the channel with PET-MAD, 10 runs (234 atoms): 510 to 1,268 s each on 16 vCPUs (AMD EPYC, Intel Xeon).", "r²SCAN relaxation of the stack in our DFT code, 10 runs (234 atoms): 346 to 1,072 s each on 16 vCPUs (AMD EPYC, Intel Xeon)."]}